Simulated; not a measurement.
{"material": "ZrO2 with Ba on 6.25% of the cation sites and W on 6.25% of the cation sites, stress-free", "wanted": "its permittivity, stiffness and piezoelectric constants", "series": ["Fluorite oxides with 2 Ba on cation sites and 2 W on cation sites, in a cell of 32 formula units, stress-free: the host changes", "ZrO2 with 2 X on cation sites and 2 W on cation sites, in a cell of 32 formula units, stress-free: the element X changes", "ZrO2 with n Ba on cation sites and n W on cation sites, in a cell of 32 formula units, stress-free: the number n changes"], "method": "Plane-wave PAW DFT in our DFT code, at 0 K, in a neutral periodic cell of 32 formula units, Zr28Ba2W2O64, with a smooth cutoff centred at 570 eV (510 in HSE06). Structures were searched with the learned potential PET-MAD, and relaxed on the forces of r²SCAN+rVV10. The cations are in one fixed quasi-random arrangement. The search for the tetragonal phase leans against forms in which Hf and Zr lose their eighth bond, so such a form can lie lower. The cell's edges are relaxed and its angles held, but for the monoclinic one. Values in r²SCAN, PBEsol, LDA and HSE06 are each relaxed again in that functional, on its own lattice. Gaps are between the last filled and the first empty level on four k-points that include Γ, after a search for lower electronic states. Optical permittivities and Born charges are by perturbation theory, on k-points that our DFT code refines. The ions' harmonic response, the stiffness and the Berry phases are by finite differences on the k-point (¼, ¼, ¼), and in HSE06 on those four points.", "definitions": "Permittivities are relative and at fixed strain, stiffnesses are at fixed field, and piezoelectric constants are the proper ones. All are those of one domain, with no part from moving walls, hopping defects or a change of phase. Axes 1, 2 and 3 are x, y and z, which lie along or near each cell's a, b and c. In the polar phase a is the long axis, and c points along the polarisation as counted from the fluorite structure. The tetragonal phase has a cell like the fluorite's, and its fourfold axis is that of its largest shift, which is usually a. d33f is along c, with the plane across it clamped. A mean is a third of the trace. The effective polar frequency is that at which one vibration with all the Born charges' strength would give the ions' part of the permittivity. The shifts are means along axis 3, for a field or a strain along it, and linearity is tested only there. Coordinations are Hoppe's effective ones.", "known_errors": ["Mean errors of r²SCAN+rVV10 against measurements at room temperature, with marks that were set beforehand: monoclinic and polar fluorites' static permittivity, 17% on 4 values (mark 25%); bulk yttria-stabilised zirconia's static permittivity, 21% on 4 values (mark 20%) and 44% on 1 change with doping, which misses; doped tetragonal and cubic films' static permittivity, 41% on 6 values (mark 25%), which misses; yttria-stabilised zirconia's optical permittivity, 9% on 1 value (mark 10%).", "For HfO2 and its alloys alone, the sizes were off by these amounts: static permittivity −31 to +145% (8 values).", "For ZrO2 and its alloys alone, the sizes were off by these amounts: static permittivity −11 to +27% (6 values); optical permittivity +9% (1 value).", "Laboratories differ by up to about half on these permittivities. Stiffnesses, piezoelectric constants, strained films and uncompensated vacancies weren't checked against measurements.", "Against denser k-meshes, in one or two doped cells, the semilocal permittivities, stiffnesses and e33 moved by 0.2% at most, and the shears' e by under 2%, but the one k-point splits tetragonal HfO2's two equal principal values by up to 6%.", "In 16 polar cells VASP, along our DFT code's patterns of shifts, differed on average by 2.9% in the ions' part of ε33, 3.7% in e33 and 0.6% in C33.", "In 3 doped hafnias, the standard deviation between two or three quasi-random arrangements was 0 to 2% in the monoclinic phase's mean static permittivity, 1 to 5% in the polar one's, 18 to 39% in the tetragonal one's and 7 to 43% in e33.", "In 5 doped zirconias, the standard deviation between two or three quasi-random arrangements was 0 to 1% in the monoclinic phase's mean static permittivity, 1 to 10% in the polar one's, 2 to 7% in the tetragonal one's and 3 to 32% in e33."], "doubts": ["Some of these results are doubtful; see the notes after them."], "phases": {"polar orthorhombic (Pca2₁)": {"mean_static_permittivity": {"r²SCAN+rVV10": 37.4, "r²SCAN": 55.2, "PBEsol": 34.5, "LDA": 30.0, "HSE06": 43.3}, "static_permittivity_11_22_33": {"r²SCAN+rVV10": [25.2, 37.9, 49.1], "r²SCAN": [25.6, 45.2, 94.9], "PBEsol": [26.2, 37.2, 40.1], "LDA": [24.4, 33.4, 32.2], "HSE06": [24.1, 41.4, 64.4]}, "mean_optical_permittivity": {"r²SCAN+rVV10": 5.08, "r²SCAN": 5.03, "PBEsol": 5.57, "LDA": 5.62, "HSE06": 4.67}, "e33_C_per_m2": {"r²SCAN+rVV10": -3.57, "r²SCAN": -4.76, "PBEsol": -2.64, "LDA": -2.45, "HSE06": -3.21}, "e31_C_per_m2": {"r²SCAN+rVV10": -3.64, "r²SCAN": -5.11, "PBEsol": -3.11, "LDA": -1.8, "HSE06": -4.6}, "e32_C_per_m2": {"r²SCAN+rVV10": -1.95, "r²SCAN": -2.9, "PBEsol": -1.91, "LDA": -1.44, "HSE06": -1.77}, "e15_C_per_m2": {"r²SCAN+rVV10": -0.39, "r²SCAN": -0.5, "PBEsol": -0.37, "LDA": -0.18, "HSE06": -0.48}, "e24_C_per_m2": {"r²SCAN+rVV10": 1.31, "r²SCAN": 1.82, "PBEsol": 0.97, "LDA": 1.03, "HSE06": 1.33}, "d33_pm_per_V": {"r²SCAN+rVV10": -11.0, "r²SCAN": -17.4, "PBEsol": -6.1, "LDA": -7.3, "HSE06": -11.9}, "d31_pm_per_V": {"r²SCAN+rVV10": -12.4, "r²SCAN": -24.3, "PBEsol": -10.7, "LDA": -2.9, "HSE06": -31.2}, "d32_pm_per_V": {"r²SCAN+rVV10": 3.3, "r²SCAN": 8.0, "PBEsol": -0.3, "LDA": 0.3, "HSE06": 10.1}, "d15_pm_per_V": {"r²SCAN+rVV10": -6.6, "r²SCAN": -12.4, "PBEsol": -6.2, "LDA": -2.5, "HSE06": -12.9}, "d24_pm_per_V": {"r²SCAN+rVV10": 25.3, "r²SCAN": 49.6, "PBEsol": 17.8, "LDA": 15.4, "HSE06": 31.7}, "d33f_pm_per_V": {"r²SCAN+rVV10": -12.66, "r²SCAN": -18.64, "PBEsol": -8.68, "LDA": -8.15, "HSE06": -12.41}, "C11_C22_C33_GPa": {"r²SCAN+rVV10": [248, 308, 312], "r²SCAN": [211, 284, 315], "PBEsol": [234, 301, 306], "LDA": [329, 351, 322], "HSE06": [189, 297, 328]}, "C23_C13_C12_GPa": {"r²SCAN+rVV10": [119, 75, 99], "r²SCAN": [109, 66, 79], "PBEsol": [112, 73, 93], "LDA": [139, 114, 146], "HSE06": [115, 58, 76]}, "C44_C55_C66_GPa": {"r²SCAN+rVV10": [63, 57, 85], "r²SCAN": [47, 39, 69], "PBEsol": [64, 54, 84], "LDA": [73, 72, 107], "HSE06": [52, 35, 70]}, "Hill_bulk_and_shear_moduli_GPa": {"r²SCAN+rVV10": [159, 76], "r²SCAN": [142, 62], "PBEsol": [151, 75], "LDA": [199, 89], "HSE06": [136, 62]}, "gap_eV": {"r²SCAN+rVV10": 2.95, "r²SCAN": 3.08, "PBEsol": 2.55, "LDA": 2.43, "HSE06": 4.2}, "lattice_constants_A": {"r²SCAN+rVV10": [5.332, 5.117, 5.145], "r²SCAN": [5.361, 5.131, 5.161], "PBEsol": [5.312, 5.106, 5.131], "LDA": [5.235, 5.07, 5.085], "HSE06": [5.352, 5.115, 5.144]}, "what_explains_them_in_r²SCAN+rVV10": {"volume_per_cation_site_A3": 35.09, "density_g_per_cm3": 6.241, "by_element": {"Ba": {"coordination": 7.1, "bond_A": 2.52, "bader_charge_e": 1.55, "mean_born_charge_e": 2.91, "shift_against_O_pm_per_MV_per_cm": 17.97, "shift_against_O_pm_per_percent_of_strain": -3.42}, "Zr": {"coordination": 6.4, "bond_A": 2.14, "bader_charge_e": 2.68, "mean_born_charge_e": 5.41, "shift_against_O_pm_per_MV_per_cm": 13.06, "shift_against_O_pm_per_percent_of_strain": -2.4}, "W": {"coordination": 5.5, "bond_A": 1.926, "bader_charge_e": 3.12, "mean_born_charge_e": 6.73, "shift_against_O_pm_per_MV_per_cm": 11.22, "shift_against_O_pm_per_percent_of_strain": -2.89}, "O": {"coordination": 3.0, "bond_A": 2.118, "bader_charge_e": -1.32, "mean_born_charge_e": -2.67}}, "largest_shear_stress_that_the_held_shape_leaves_GPa": 0.7, "anions'_mean_polar_shift_A": 0.244, "effective_polar_frequency_per_cm": 237, "ions'_part_of_the_permittivity_33": {"linear": 44.0, "between fields of ±1 MV/cm": 262.9}, "with_the_ions_clamped": {"e33_C_per_m2": 0.59, "C33_GPa": 416}, "ions'_part_of_e33_C_per_m2": {"linear": -4.16, "between strains of ±0.5%": -4.45}}}, "tetragonal (P4₂/nmc)": {"mean_static_permittivity": {"r²SCAN+rVV10": 40.5, "r²SCAN": 41.0, "PBEsol": 42.7, "LDA": 41.5, "HSE06": 38.5}, "static_permittivity's_principal_values": {"r²SCAN+rVV10": [24.0, 44.2, 53.3], "r²SCAN": [23.9, 45.4, 53.8], "PBEsol": [25.7, 46.0, 56.3], "LDA": [25.8, 41.9, 56.8], "HSE06": [23.6, 42.1, 49.9]}, "mean_optical_permittivity": {"r²SCAN+rVV10": 5.08, "r²SCAN": 5.05, "PBEsol": 5.56, "LDA": 5.6, "HSE06": 4.69}, "Hill_bulk_and_shear_moduli_GPa": {"r²SCAN+rVV10": [180, 45]}, "gap_eV": {"r²SCAN+rVV10": 3.27, "r²SCAN": 3.3, "PBEsol": 2.95, "LDA": 2.79, "HSE06": 4.49}, "lattice_constants_A": {"r²SCAN+rVV10": [5.246, 5.166, 5.141], "r²SCAN": [5.27, 5.177, 5.155], "PBEsol": [5.227, 5.154, 5.13], "LDA": [5.158, 5.118, 5.087], "HSE06": [5.252, 5.161, 5.14]}, "share_of_Hf_and_Zr_with_eight_bonds_of_those_that_vacancies_allow": {"r²SCAN+rVV10": 0.64, "r²SCAN": 0.54, "PBEsol": 0.61, "LDA": 0.64, "HSE06": 0.54}, "what_explains_them_in_r²SCAN+rVV10": {"volume_per_cation_site_A3": 34.83, "density_g_per_cm3": 6.288, "by_element": {"Ba": {"coordination": 7.9, "bond_A": 2.56, "bader_charge_e": 1.55, "mean_born_charge_e": 2.87, "shift_against_O_pm_per_MV_per_cm": 1.75}, "Zr": {"coordination": 6.5, "bond_A": 2.147, "bader_charge_e": 2.69, "mean_born_charge_e": 5.43, "shift_against_O_pm_per_MV_per_cm": 1.75}, "W": {"coordination": 4.6, "bond_A": 1.857, "bader_charge_e": 3.09, "mean_born_charge_e": 6.33, "shift_against_O_pm_per_MV_per_cm": 0.68}, "O": {"coordination": 3.0, "bond_A": 2.12, "bader_charge_e": -1.32, "mean_born_charge_e": -2.66}}, "largest_shear_stress_that_the_held_shape_leaves_GPa": 0.4, "anions'_mean_tetragonal_shift_along_a_b_c_A": [0.26, 0.13, 0.07], "effective_polar_frequency_per_cm": 225, "ions'_part_of_the_permittivity_33": {"linear": 39.6, "between fields of ±1 MV/cm": 40.7}}}, "monoclinic (P2₁/c)": {"mean_static_permittivity": {"r²SCAN+rVV10": 24.1, "r²SCAN": 24.5, "PBEsol": 25.0, "LDA": 23.9, "HSE06": 23.9}, "static_permittivity's_principal_values": {"r²SCAN+rVV10": [19.5, 25.4, 27.5], "r²SCAN": [19.8, 25.3, 28.5], "PBEsol": [20.7, 26.3, 28.0], "LDA": [19.7, 24.1, 28.0], "HSE06": [19.2, 24.1, 28.4]}, "mean_optical_permittivity": {"r²SCAN+rVV10": 4.88, "r²SCAN": 4.85, "PBEsol": 5.34, "LDA": 5.42, "HSE06": 4.5}, "Hill_bulk_and_shear_moduli_GPa": {"r²SCAN+rVV10": [176, 63]}, "gap_eV": {"r²SCAN+rVV10": 3.08, "r²SCAN": 3.12, "PBEsol": 2.63, "LDA": 2.34, "HSE06": 4.27}, "lattice_constants_A": {"r²SCAN+rVV10": [5.431, 5.208, 5.196], "r²SCAN": [5.454, 5.225, 5.201], "PBEsol": [5.398, 5.197, 5.207], "LDA": [5.299, 5.13, 5.204], "HSE06": [5.443, 5.217, 5.181]}, "what_explains_them_in_r²SCAN+rVV10": {"angles_deg": [90.0, 90.0, 97.4], "volume_per_cation_site_A3": 36.44, "density_g_per_cm3": 6.01, "by_element": {"Ba": {"coordination": 6.6, "bond_A": 2.51, "bader_charge_e": 1.55, "mean_born_charge_e": 2.93, "shift_against_O_pm_per_MV_per_cm": 0.92}, "Zr": {"coordination": 6.3, "bond_A": 2.131, "bader_charge_e": 2.68, "mean_born_charge_e": 5.36, "shift_against_O_pm_per_MV_per_cm": 0.83}, "W": {"coordination": 5.5, "bond_A": 1.907, "bader_charge_e": 3.15, "mean_born_charge_e": 6.96, "shift_against_O_pm_per_MV_per_cm": 0.84}, "O": {"coordination": 3.0, "bond_A": 2.107, "bader_charge_e": -1.32, "mean_born_charge_e": -2.65}}, "largest_shear_stress_that_the_held_shape_leaves_GPa": 2.9, "effective_polar_frequency_per_cm": 304, "ions'_part_of_the_permittivity_33": {"linear": 20.5, "between fields of ±1 MV/cm": 20.6}}}}, "changes": {"from": "ZrO2, stress-free", "the polar phase's mean static permittivity": {"r²SCAN+rVV10": 12.4, "r²SCAN": 29.4, "PBEsol": 8.1, "LDA": 5.5, "HSE06": 18.5, "methods_agree_on_the_sign": "yes"}, "the polar phase's e33, in C/m²": {"r²SCAN+rVV10": -1.91, "r²SCAN": -3.28, "PBEsol": -1.08, "LDA": -0.67, "HSE06": -1.8, "methods_agree_on_the_sign": "yes"}, "the polar phase's d33 with its plane clamped, in pm/V": {"r²SCAN+rVV10": -8.23, "r²SCAN": -14.74, "PBEsol": -4.39, "LDA": -3.39, "HSE06": -8.85, "methods_agree_on_the_sign": "yes"}, "the tetragonal phase's mean static permittivity": {"r²SCAN+rVV10": -8.2, "r²SCAN": -15.8, "PBEsol": -8.8, "LDA": 1.3, "HSE06": -13.8, "methods_agree_on_the_sign": "no"}, "the monoclinic phase's mean static permittivity": {"r²SCAN+rVV10": 4.3, "r²SCAN": 4.4, "PBEsol": 4.4, "LDA": 4.4, "HSE06": 4.7, "methods_agree_on_the_sign": "yes"}}, "r²SCAN+rVV10_structure_of_the_polar_phase": {"cell_A": [[10.664, 0.0, 0.0], [0.0, 10.234, 0.0], [0.0, 0.0, 10.29]], "fractional_positions": {"Ba": "0.9912 0.9999 0.9965; 0.4973 0.5030 0.5078", "Zr": "0.9847 0.9919 0.4976; 0.0147 0.7549 0.7447; 0.0126 0.7571 0.2501; 0.9900 0.4913 0.0011; 0.9914 0.4921 0.4951; 0.0166 0.2550 0.7411; 0.0183 0.2599 0.2554; 0.7613 0.9871 0.7521; 0.7631 0.9924 0.2508; 0.7376 0.7570 0.0079; 0.7330 0.7721 0.5009; 0.7674 0.4940 0.2456; 0.7252 0.2591 0.0011; 0.7380 0.2495 0.4982; 0.4843 0.9897 0.0004; 0.4860 0.9976 0.5046; 0.5024 0.7602 0.7532; 0.5155 0.7608 0.2457; 0.4848 0.4910 0.0020; 0.5055 0.2511 0.7546; 0.2615 0.9868 0.7508; 0.2599 0.9920 0.2460; 0.2346 0.7489 0.9976; 0.2313 0.7614 0.4965; 0.2603 0.4881 0.7534; 0.2665 0.4937 0.2497; 0.2334 0.2556 0.0016; 0.2380 0.2561 0.5040", "W": "0.7817 0.4936 0.7408; 0.5119 0.2570 0.2532", "O": "0.8537 0.8330 0.8603; 0.8820 0.8576 0.6210; 0.8655 0.8628 0.3758; 0.8654 0.8381 0.1361; 0.9345 0.5765 0.8079; 0.8158 0.5877 0.5869; 0.9293 0.5931 0.3248; 0.8187 0.5852 0.0698; 0.8442 0.3655 0.8648; 0.8952 0.3601 0.6193; 0.8587 0.3632 0.3752; 0.8920 0.3570 0.1213; 0.9118 0.1041 0.7907; 0.8139 0.0889 0.5616; 0.9280 0.0986 0.3256; 0.7965 0.1060 0.0915; 0.6126 0.8707 0.8757; 0.6312 0.9223 0.6213; 0.6132 0.8889 0.3764; 0.6317 0.8987 0.1228; 0.6893 0.6091 0.8280; 0.5921 0.6907 0.6007; 0.6781 0.6474 0.3375; 0.5741 0.6560 0.0750; 0.5903 0.3682 0.8886; 0.6662 0.3809 0.6542; 0.6126 0.3676 0.3543; 0.6341 0.3919 0.1267; 0.6654 0.1355 0.8455; 0.5642 0.1722 0.5721; 0.6677 0.1494 0.3281; 0.5549 0.1636 0.0968; 0.3631 0.8589 0.8791; 0.3862 0.8630 0.6274; 0.3622 0.8705 0.3757; 0.3920 0.8568 0.1231; 0.4330 0.5929 0.8270; 0.3023 0.6140 0.5977; 0.4197 0.6049 0.2984; 0.3161 0.5846 0.0675; 0.3541 0.3634 0.8842; 0.3689 0.3408 0.6401; 0.3671 0.3408 0.3608; 0.3966 0.3502 0.1319; 0.4235 0.0908 0.8279; 0.3206 0.0896 0.5735; 0.4377 0.1077 0.3178; 0.3197 0.0865 0.0714; 0.1291 0.8703 0.8563; 0.1319 0.8936 0.6179; 0.1082 0.8918 0.3716; 0.1512 0.8704 0.1347; 0.1666 0.6359 0.8379; 0.0581 0.6613 0.5693; 0.1757 0.6509 0.3312; 0.0610 0.6582 0.0737; 0.1034 0.3768 0.8776; 0.1348 0.3967 0.6234; 0.1184 0.3902 0.3766; 0.1402 0.4063 0.1223; 0.1722 0.1450 0.8332; 0.0724 0.1576 0.5728; 0.1840 0.1485 0.3372; 0.0932 0.1720 0.1053"}}, "notes_on_the_results": {"doubts": ["In r²SCAN and HSE06 the polar cell lies 25 to 26% of the way from the pure phase to the tetragonal phase, so its piezoelectric constants can be far from an undistorted one's.", "The polar phase's softest strain has a modulus of 51 GPa in r²SCAN+rVV10, 37 GPa in r²SCAN, 47 GPa in PBEsol, 66 GPa in LDA and 31 GPa in HSE06, so the constants d that involve it are uncertain.", "The polar phase's ions don't respond linearly to fields of ±1 MV/cm in r²SCAN+rVV10, so its linear values may hold only for much smaller ones.", "The methods disagree widely on the polar phase's mean static permittivity: from 30.0 to 55.2.", "The methods disagree widely on the polar phase's e33, in C/m²: from -4.76 to -2.45.", "In every method the tetragonal cell has distorted with the cell's own period, and only 54 to 64% of the Hf and Zr that could have eight bonds keep them. That can halve its permittivity."]}, "run_times": ["one phase's search with PET-MAD, and its r²SCAN+rVV10 relaxations in our DFT code, 6 runs (96 atoms): 268 to 1,002 s each on 8 vCPUs (AMD EPYC, Intel Xeon).", "r²SCAN+rVV10 relaxations and responses to fields and strains, for 3 phases, in our DFT code (96 atoms): 4,134 s on 16 vCPUs (Intel Xeon).", "the phases relaxed again in r²SCAN, in our DFT code, with steps from PET-MAD (96 atoms): 400 s on 8 vCPUs (Intel Xeon).", "r²SCAN relaxations and responses to fields and strains, for 3 phases, in our DFT code (96 atoms): 2,454 s on 16 vCPUs (Intel Xeon).", "the phases relaxed again in PBEsol, in our DFT code, with steps from PET-MAD (96 atoms): 139 s on 8 vCPUs (AMD EPYC).", "PBEsol relaxations and responses to fields and strains, for 3 phases, in our DFT code (96 atoms): 857 s on 16 vCPUs (AMD EPYC).", "the phases relaxed again in LDA, in our DFT code, with steps from PET-MAD (96 atoms): 356 s on 8 vCPUs (Intel Xeon).", "LDA relaxations and responses to fields and strains, for 3 phases, in our DFT code (96 atoms): 1,257 s on 16 vCPUs (AMD EPYC).", "HSE06 relaxations and responses to fields and strains, for 3 phases, in our DFT code (96 atoms): 17,152 s on 16 vCPUs (AMD EPYC)."]}